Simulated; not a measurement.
{"material": "amorphous Si₃₄Y₂₈Ta₂₇Al₁₁ oxide", "family": "silicate, aluminate and oxynitride glasses", "design": {"Al": 11, "Mg": 0, "Sr": 0, "La": 0, "Y": 28, "Sc": 0, "Ta": 27, "Ti": 0, "nitrogen": 0}, "nominal_atomic_percent": {"Si": 11.56, "Y": 9.52, "Ta": 9.18, "Al": 3.74, "O": 65.99}, "method": "A learned potential (a NEP fitted to r²SCAN) cooled 16 melts of about 401 atoms from 3569 K at 7 K/ps in LAMMPS. Anions were kept from pairing in the melts, and any percentage of N in the name is of the anions. The densities and neighbours are the potential's, at 300 K, over the 16 that stayed amorphous. The mean coordination counts the anions around a cation, which lie within 2.4 Å of Al, 2.1 Å of Si, 2.6 Å of Ta and 3 Å of Y. The neighbours are counted in the same way. The rest are means over small cells, which the potential quenched faster. r²SCAN in the DFT code relaxed the atoms without spin, in a cell whose volume the potential had set, and HSE06 was run on the result. A gap lies between a cell's highest filled and lowest empty levels at Γ, so tail and defect states count. The formation energy is from the elements' crystals and O₂ and N₂ molecules, with no correction. The quench is many orders of magnitude faster than any real melt's, and the glass has no hydrogen or pores, so a deposited film may be denser or lighter. This composition may crystallise or unmix when it is really melted.", "check_against_measurements": {"summary": "This method's density was compared with 56 measurements on bulk silicate, aluminate and oxynitride glasses, of which 23 were new after the potential's last refit. It was 4% low on average and 11% low at worst, in the only glass with Ta, and a change between two glasses was off by 3.7% (root mean square). Only one glass had Ti, and every one with nitrogen also had Mg, Sr, Sc, Y or La. The number density is the same quantity over the known mean mass, so it has the same errors. No deposited film was compared, and nor was any gap, formation energy or coordination number.", "properties": {"density": {"bar": "met", "least_change_taken_as_resolved": "8%"}, "number density": {"bar": "met", "least_change_taken_as_resolved": "8%"}}}, "density_g_per_cm3": {"mean": 4.747, "standard_error": 0.022}, "atoms_per_nm3": {"mean": 71.632, "standard_error": 0.36}, "mean_coordination": {"mean": 5.209, "standard_error": 0.015}, "formation_energy_ev_per_atom": {"mean": -3.192, "standard_error": 0.008}, "r2scan_gap_ev": {"mean": 4.116, "standard_error": 0.111}, "hse06_gap_ev": {"mean": 5.259, "standard_error": 0.104}, "each_glass_density_g_per_cm3": [4.828, 4.69, 4.766, 4.617, 4.529, 4.705, 4.76, 4.843, 4.733, 4.804, 4.831, 4.784, 4.885, 4.713, 4.696, 4.765], "neighbours": {"Al": {"O": {"number": 4.25, "distance_angstrom": 1.793}}, "Si": {"O": {"number": 4.003, "distance_angstrom": 1.633}}, "Ta": {"O": {"number": 5.572, "distance_angstrom": 1.992}}, "Y": {"O": {"number": 6.699, "distance_angstrom": 2.375}}}, "small_cells": {"asked": 6, "relaxed": 6, "with_hse06": 6, "whose_relaxation_ended_early": 0, "with_crystalline_order": 0}, "run_times": ["a learned potential's quench at 7 K/ps in LAMMPS, 4 melts to a run, 4 runs (400 to 402 atoms): 4,019 to 4,699 s each on 4 vCPUs (AMD EPYC).", "a learned potential's quench of 6 small cells in LAMMPS (79 atoms): 292 s on 4 vCPUs (AMD EPYC).", "r²SCAN relaxation, 6 runs (79 to 82 atoms): 49 to 76 s each on 16 vCPUs (AMD EPYC, Intel Xeon).", "r²SCAN single point, 6 runs (79 to 82 atoms): 7 to 12 s each on 16 vCPUs (AMD EPYC).", "HSE06 single point, 6 runs (79 to 82 atoms): 16 to 39 s each on 16 vCPUs (AMD EPYC, Intel Xeon)."]}